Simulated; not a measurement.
{"formula": "Sr3Au8", "space_group": "Immm", "property": "relaxed structure and formation energy", "method": {"name": "r²SCAN", "program": "dft", "known_error": "On alloys and other crystals with few anions or none in our tests, it missed measured formation enthalpies by 0.05 eV per atom and volumes by 1.5% on average. Its competing phases and elements may have used any of our builds. Put on one zero, their energies agreed within 0.13 meV per atom in nine of ten, but about one magnetic run in fifty ended in another state."}, "notes": ["A learned potential took the relaxation's first steps, and DFT finished it. No distortion of lower symmetry was looked for, except any that an order of spins or orbitals brings, so the crystal may be unstable against one.", "The values with spin–orbit coupling rest on a further run, with no atom moved. All the others leave it out.", "The hull is built from a list of measured and predicted phases of these elements, in the same method. Most of those were relaxed by a learned potential and then loosely by DFT, which in a few left the potential's cell as it was.", "In our tests the cohesive energies of 22 transition metals missed by 0.4 eV per atom on average, and a compound carries its elements' errors in proportion.", "The states at the Fermi level are averaged over about 0.1 eV.", "A label such as Sr1 counts that element's sites, in the structure's order.", "The formation energy is relative to fcc Sr (ferromagnetic in r²SCAN, unlike the real metal; the moments lower that metal by about 8 meV per Sr atom) and fcc Au.", "Our list of phases has no other structure of this formula, so none was compared."], "values": {"formation_energy_eV_per_atom": -0.648, "energy_above_hull_meV_per_atom": 32, "cohesive_energy_eV_per_atom": 3.63, "band_gap_eV": 0.0, "states_at_fermi_level_per_eV_per_atom": 0.29, "unenhanced_sommerfeld_coefficient_mJ_per_K2_per_mol_of_atoms": 0.69, "density_g_per_cm3": 11.45, "volume_Å3_per_atom": 24.25, "magnetic_order": "none", "formation_energy_with_spin_orbit_eV_per_atom": -0.64, "band_gap_with_spin_orbit_eV": 0.0, "states_at_fermi_level_with_spin_orbit_per_eV_per_atom": 0.3, "dimensions_of_bonding": 3, "is_polar": false, "nearest_neighbours_Å": {"Au–Au": 2.69, "Sr–Au": 3.28}, "neighbours": {"Sr1": "12 Au (8 at 3.33 and 4 at 3.45 Å) and 2 Sr at 3.98 Å", "Sr2": "12 Au at 3.28 to 3.51 Å", "Au1": "8 Au (2 at 2.79, 2 at 2.82 and 4 at 3.07 Å) and 2 Sr at 3.46 Å", "Au2": "3 Au (2 at 2.71 and 1 at 2.74 Å) and 6 Sr (4 at 3.33 and 2 at 3.51 Å)", "Au3": "3 Au (1 at 2.69 and 2 at 2.71 Å) and 6 Sr (4 at 3.36 and 2 at 3.45 Å)", "Au4": "5 Au (1 at 2.69, 2 at 2.79 and 2 at 2.82 Å) and 4 Sr at 3.28 Å"}, "lowest_mixture_of_other_formulas": [{"formula": "SrAu2", "space_group": "Imma", "share_of_atoms": 0.636, "formation_energy_eV_per_atom": -0.793, "structure_is_from": "the Materials Project"}, {"formula": "SrAu5", "space_group": "P6/mmm", "share_of_atoms": 0.364, "formation_energy_eV_per_atom": -0.482, "structure_is_from": "the Materials Project"}], "energy_above_that_mixture_meV_per_atom": 32}, "structure": {"cell": {"a": 3.984, "b": 4.59, "c": 29.176}, "sites": [["Sr", "2a", 0, 0, 0], ["Sr", "4j", 0.5, 0, 0.354], ["Au", "4i", 0, 0, 0.2572], ["Au", "4i", 0, 0, 0.4531], ["Au", "4j", 0.5, 0, 0.0966], ["Au", "4j", 0.5, 0, 0.1887]], "relaxed_in": "r²SCAN", "before_relaxation": {"source": "a calculated one from the Alexandria database", "space_group": "Immm", "cell": {"a": 4.061, "b": 4.547, "c": 29.883}, "sites": [["Sr", "2a", 0, 0, 0], ["Sr", "4j", 0.5, 0, 0.3537], ["Au", "4i", 0, 0, 0.2552], ["Au", "4i", 0, 0, 0.4538], ["Au", "4j", 0.5, 0, 0.0974], ["Au", "4j", 0.5, 0, 0.1883]]}}, "notes_on_the_results": {"notes": ["The relaxed crystal is itself among the listed phases, one from Alexandria.", "No lower state came from starting with parallel spins."]}, "run_times": {"relaxation_and_ground_state": ["The learned potential PET-MAD, first guess at the structure, which DFT may not use (11 atoms): 11 s on 4 vCPUs (Intel Xeon).", "r²SCAN single point, 5 runs (11 atoms): from 13 s (120 k-points, spin-polarised, light settings) to 58 s (392 k-points) on 4 vCPUs (Intel Xeon), summing to 2.1 min.", "r²SCAN relaxation, 2 runs (11 atoms): 18 s (144 k-points, 5 steps) and 84 s (392 k-points, 4 steps) on 4 vCPUs (Intel Xeon 6975P-C).", "r²SCAN single point with band energies (11 atoms, 200 k-points, bands at 153 k-points): 19 s on 16 vCPUs (Intel Xeon 6975P-C).", "r²SCAN single point with density of states (11 atoms, 81 k-points, 648-point k-mesh for the density of states): 69 s on 4 vCPUs (Intel Xeon Platinum 8259CL).", "r²SCAN+SOC single point with density of states (11 atoms, 81 k-points, 648-point k-mesh for the density of states): 4.5 min on 4 vCPUs (Intel Xeon Platinum 8259CL).", "Together these used 43 vCPU-minutes."]}}